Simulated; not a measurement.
{"fragment": "SiI2", "formula": "SiI2", "covered_by": "N*, 20 in the cell, or 14.8 a nm²", "face": "Mo₃Si(110)", "about": "Part of a network of reactions for the thermal atomic layer deposition of Mo3Si on itself. The slab was cut from the crystal at rev-vdW-DF2's lattice (a = 4.891 Å), and is 6.7 Å thick, with its lowest 44% of atoms held and Si outermost. In rev-vdW-DF2 it had the lowest surface energy of 15 endings of 5 low-index faces that aren't polar, each in its smallest cell, at chemical potentials midway between those of the film's equilibria with its two neighbouring solids. In rev-vdW-DF2's tests of this slab with Cl, CO and an adatom, a finer k-mesh than the energies' moved an energy of adsorption by up to 0.008 eV (0.5%), a wider cell (where the site was the same) by 0.005 eV (0.3%), and more held layers by 0.05 eV (3.1%), where the percentages are of those energies' mean size.", "method": "Plane-wave PAW DFT in our DFT code. rev-vdW-DF2 made the structures and vibrations, from starts that learned potentials proposed, and r²SCAN+rVV10, optB88-vdW and RPBE are single points on those structures. optB88-vdW is close kin to rev-vdW-DF2, so their agreement shows little. RPBE has no dispersion, so it binds large fragments too weakly, to the slab and to each other. A star marks what is adsorbed. Energies are electronic, with no zero-point energy unless they say so. PET-MAD ran with D3 dispersion. The slab is Mo48Si24, with its lowest 32 atoms held, in a cell of 1.35 nm² by 22.5 Å, with a dipole correction. Its k-mesh is 2×2 shifted for structures and 3×3 shifted for energies, which are extrapolated from a Gaussian smearing of 0.2 eV. Each energy had a search for lower electronic states. rev-vdW-DF2's also tested for a magnet, and the other methods have spin only where it found one. In a bond or a structure the slab's atoms are marked (s) and the layer's (l), and z is from the slab's highest atom under the layer alone. Atoms count as bonded within 1.22 times the sum of their covalent radii plus 0.1 Å, and hollows of different stacking aren't told apart. Wavenumbers are with the slab held still, so by the reduced mass the stretch of a bond to one of its atoms is too low, by up to about half where that atom is much the lighter. The layer is held still too, so the stretch of a heavy atom's bond to one of its light atoms can be several times too low. The layer's copies are spectators, and whatever the equation names is added to them. Every structure has that same count, which stay whole on the slab but are arranged anew, and its energy is taken against the layer alone, as its own search arranged it, which needn't be the lowest way. What is added can squeeze the spectators into the rest of a small cell, which can cost more than on a wide face at this coverage. Only a metal atom that is added, bare or in a complex, may bond to spectators, and not if one of its ligands is their like. Any other bond to one counts as another species, and so as another step. Whether such a layer would form, or last at a process's temperature, isn't tested here.", "the_layer_alone_in_rev-vdW-DF2": {"copies_by_their_bonds": {"N to 2 Mo and 2 Si": 5, "N to 1 Mo and 1 Si": 5, "N to 4 Mo": 3, "N to 2 Mo and 1 Si": 2, "N to 4 Mo and 1 Si": 2, "N to 3 Mo and 1 Si": 2, "N to 1 Mo and 2 Si": 1}, "copies_under_a_slab_atom": 4, "it_rebuilds_the_face": "It moves atoms of the slab by up to about 1.5 Å."}, "known_errors": ["Against 9 binding energies of H, O and small molecules on Ru, Rh and Ir, derived from measurements, the mean absolute error was 0.33 eV (29% of the mean size) in rev-vdW-DF2, 0.49 (43%) in r²SCAN+rVV10, 0.33 (29%) in optB88-vdW and 0.29 (25%) in RPBE. In rev-vdW-DF2, all of them were too strong. RPBE's error is mostly that of NH₃ and two alkanes, which it binds too weakly or not at all. In rev-vdW-DF2, 7 differences between them of over 0.2 eV (0.61 on average) were 25% off, and 100% had the right sign. So rev-vdW-DF2 missed our pass mark (0.2 eV and 25%, with differences under 50% off and 85% right in sign). Trends between faces are barely tested. No measured case had a halogen, a precursor or a large ligand, or was on Mo or a compound.", "That check is of clean faces. Among spectators only two values were checked, water's binding among O on Ru and CO's barrier to burning among O on Rh (with 0.44 of a layer, against the measured 0.5), and the mean absolute error was 0.18 eV (20% of the mean size) in rev-vdW-DF2, 0.33 (37%) in r²SCAN+rVV10, 0.18 (21%) in optB88-vdW and 0.27 (30%) in RPBE. These are too few for a pass.", "A lower arrangement may exist. A fragment that is no step's reactant has seldom had such a start.", "Of 161 random states and tops on covered faces, a search twice as long from another seed found one lower by over 0.1 eV for 29 (18%), by 1.12 eV at most, and only a higher one for 25. It found one for 1 of the 2 that had none.", "In 14 random cases with no spin in the narrower cells, VASP's r²SCAN+rVV10 gave the saddles' heights over their two ends within 0.008 eV of this program's on average (1.0% of their mean size), and 0.04 eV at worst."], "search": "The learned potential PET-MAD relaxed 120 starts, and then 128 changes to the lowest. Some were set aside, as two spectators came within bonding distance (57 starts); it bonded to a spectator (42 starts); it broke up (3 starts); one of the slab's atoms left its site (1 start). Another learned potential relaxed the lowest again. DFT relaxed 4 of the proposed structures.", "reaction": "SiI2(g) → SiI2*", "its_energy_eV": {"clean": {"rev-vdW-DF2": -2.97, "r²SCAN+rVV10": -3.07, "optB88-vdW": -2.9, "RPBE": -1.82}}, "in_rev-vdW-DF2": {"bonded": "Si to 2 Mo and 1 Si; I to 1 Mo", "bonded_on_the_clean_face": "I to 1 Mo (×2); Si to 1 Mo and 1 Si", "bonds_to_the_slab_Å": {"Si2–Si(s)": [2.47], "Si2–Mo(s)": [2.6, 3.13], "I3–Mo(s)": [3.27]}, "own_bonds_Å": {"I1–Si2": 2.5, "Si2–I3": 2.61}, "bader_charge_e": 0.03, "bader_charges_e": {"I1": -0.38, "Si2": 0.69, "I3": -0.28}, "work_function_eV": {"the_layer_alone": 5.34, "with_it": 5.2}, "wavenumbers_cm-1": "26 29 46 58 63 90 232 262 338", "to_the_nearest_spectators_Å": ["Si2–N(l) 2.60", "Si2–N(l) 2.93", "Si2–N(l) 3.00"], "structure_Å": "I1 0.00 0.00 2.67; Si2 -1.55 0.24 0.72; I3 -3.75 1.14 1.80; Mo(s) -3.72 0.80 -1.45; Mo(s) -0.84 1.80 -1.24; Si(s) -2.32 -1.81 -0.43; N(l) -1.62 2.75 0.06; N(l) 0.07 -0.15 -1.69; N(l) -3.93 -1.12 -0.50"}, "doubts": ["Some of these results are doubtful; see the notes after them."], "notes_on_the_results": {"doubts": ["SiI2*, with the layer, moves an atom of the slab by about 1.87 Å, so it doesn't simply lie on the face as that was cut.", "In rev-vdW-DF2 1 of 5 starts of SiI2* on the clean face didn't stay as they were. The lowest of those became 2 I* + Si*, 0.32 eV below the given state, which may be short-lived."]}, "run_times": ["a search for a fragment's layers with the learned potential PET-MAD (100 atoms): 3,204 s on 16 vCPUs (AMD EPYC).", "anneals by molecular dynamics, and relaxations with a learned potential, and not DFT (92 atoms): 135 s on one shared H100.", "relaxations with a learned potential, and not DFT, 2 runs (92 to 95 atoms): 2 s each on one shared H100.", "rev-vdW-DF2 relaxation of a slab in our DFT code, 9 runs (92 to 95 atoms): 103 to 355 s each on 16 vCPUs (AMD EPYC, Intel Xeon).", "rev-vdW-DF2 single point on a slab in our DFT code, with a search for lower electronic states, 6 runs (92 to 95 atoms): 28 to 1,312 s each on 16 vCPUs (AMD EPYC, Intel Xeon).", "a search for a fragment's poses with the learned potential PET-MAD (75 atoms): 483 s on 16 vCPUs (AMD EPYC).", "a search for a fragment's poses among spectators with the learned potential PET-MAD (95 atoms): 1,585 s on 16 vCPUs (AMD EPYC).", "r²SCAN+rVV10 single point on a slab in our DFT code, with a search for lower electronic states, 3 runs (92 to 95 atoms): 219 to 394 s each on 16 vCPUs (AMD EPYC).", "optB88-vdW single point on a slab in our DFT code, with a search for lower electronic states, 3 runs (92 to 95 atoms): 67 to 361 s each on 16 vCPUs (AMD EPYC, Intel Xeon).", "RPBE single point on a slab in our DFT code, with a search for lower electronic states, 3 runs (92 to 95 atoms): 43 to 71 s each on 16 vCPUs (AMD EPYC).", "rev-vdW-DF2 force constants of an adsorbate by finite differences in our DFT code (95 atoms): 252 s on 16 vCPUs (AMD EPYC)."]}